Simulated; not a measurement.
{"formula": "Mg2SeS", "space_group": "R-3m", "property": "Seebeck coefficient against doping and temperature", "of": {"carriers": "holes"}, "method": {"name": "Boltzmann equation at a constant relaxation time, on HSE06's bands with spin–orbit coupling, as our own script fitted them to its levels and r²SCAN's", "program": "The DFT code and BoltzTraP2 26.3.1"}, "notes": ["BoltzTraP2 interpolated the bands from 226 k-points that symmetry leaves distinct, and misses further points near the edges by about 1 meV.", "Each mass is that of one parabolic band with as many holes and the same conductivity or Seebeck coefficient.", "The values without an axis are for grains of all orientations side by side.", "While one sign of carrier conducts, the coefficient depends on how the relaxation time changes with energy, and not on its length. The second set of values has scattering in proportion to the density of states, which in doped crystals missed measurements by more, nearly always falling short, and sometimes had the wrong sign.", "Doping only moves the Fermi level in the static crystal's bands, which is crude at 10²¹ per cm³. Phonon drag and polarons are left out, and whether the crystal can be so doped or so heated isn't calculated.", "The remaining notes are on the crystal's structure and ground state.", "The gap in r²SCAN is typically 20 to 30% too narrow, by our tests."], "caution": "Some of these results are doubtful; see the notes after them.", "values": {"net_doping_per_cm3": [1e+18, 1e+19, 1e+20, 1e+21], "seebeck_coefficient_microvolt_per_K": {"300 K": [470, 277, 123, 46], "600 K": [591, 394, 213, 91], "900 K": [666, 469, 279, 131]}, "seebeck_coefficient_with_scattering_by_density_of_states_microvolt_per_K": {"300 K": [390, 199, 52, 20], "600 K": [501, 305, 128, 41], "900 K": [572, 375, 188, 66]}, "seebeck_coefficient_by_axis_microvolt_per_K": {"a": {"300 K": [470, 278, 123, 45], "600 K": [591, 394, 212, 89], "900 K": [665, 467, 277, 127]}, "c": {"300 K": [466, 273, 113, 67], "600 K": [596, 401, 224, 133], "900 K": [710, 514, 329, 203]}}, "conductivity_over_relaxation_time_1e18_per_ohm_m_s": {"300 K": [0.045, 0.44, 3.6, 22], "600 K": [0.033, 0.33, 3.0, 22], "900 K": [0.027, 0.27, 2.6, 21]}, "conductivity_over_relaxation_time_by_axis_1e18_per_ohm_m_s": {"a": {"300 K": [0.065, 0.63, 5.2, 31], "600 K": [0.048, 0.47, 4.3, 31], "900 K": [0.039, 0.39, 3.8, 30]}, "c": {"300 K": [0.0052, 0.05, 0.4, 2.7], "600 K": [0.0037, 0.037, 0.33, 3.0], "900 K": [0.0034, 0.034, 0.33, 3.5]}}, "fermi_level_below_the_valence_band_top_eV": {"300 K": [-0.08, -0.01, 0.07, 0.26], "600 K": [-0.22, -0.1, 0.03, 0.25], "900 K": [-0.4, -0.22, -0.03, 0.22]}, "conductivity_mass_in_electron_masses": {"300 K": [0.62, 0.64, 0.79, 1.3], "600 K": [0.85, 0.86, 0.94, 1.3], "900 K": [1.0, 1.0, 1.1, 1.3]}, "seebeck_mass_in_electron_masses": {"300 K": [0.83, 0.85, 1.0, 1.6], "600 K": [1.1, 1.1, 1.2, 1.6], "900 K": [1.3, 1.3, 1.3, 1.7]}, "highest_power_factor_over_relaxation_time_1e10_W_per_m_K2_s": {"300 K": 5.4, "600 K": 18, "900 K": 37}, "doping_at_that_power_factor_per_cm3": {"300 K": 1e+20, "600 K": 1e+21, "900 K": 1e+21}, "seebeck_coefficient_at_that_power_factor_microvolt_per_K": {"300 K": 113, "600 K": 91, "900 K": 131}, "with_a_coefficient_of_at_least_100_microvolt_per_K": {"highest_power_factor_over_relaxation_time_1e10_W_per_m_K2_s": {"600 K": 17}, "doping_at_that_power_factor_per_cm3": {"600 K": 8e+20}, "seebeck_coefficient_at_that_power_factor_microvolt_per_K": {"600 K": 100}}, "gap_of_these_bands_eV": 2.75}, "structure": {"cell": {"a": 3.775, "c": 18.497}, "sites": [["Mg", "6c", 0, 0, 0.2469], ["Se", "3a", 0, 0, 0], ["S", "3b", 0, 0, 0.5]], "relaxed_in": "r²SCAN", "starting_structure": "a calculated one from the Alexandria database"}, "ground_state": {"method": "r²SCAN", "program": "dft", "energy_above_hull_meV_per_atom": 19, "magnetic_order": "none"}, "notes_on_the_results": {"notes": ["The bands are r²SCAN's, corrected by a fit to HSE06's own levels at 58 k-points. Near the edges the fit misses a point that is left out of it by about 1 meV, on average.", "The bands have a gap of 2.75 eV, against a gap of 2.53 eV in r²SCAN with spin–orbit coupling.", "Within 0.3 eV of their top, the valence bands have maxima at Γ (one valley) and at Γ (one valley, 0.20 eV lower).", "The highest power factor is sought among the dopings of 10¹⁷ to 10²¹ per cm³ that give the coefficient the carriers' own sign, and leave the Fermi level within 0.5 eV of the gap. At 600 and 900 K it is still rising at one of those limits. At 600 K its coefficient is under 100 μV/K in size, so the carriers' own conduction of heat would leave a poor thermoelectric."], "on_the_method": {"known_error": "In our only tests with gaps over 1 eV in r²SCAN, on three oxides and TiCoSb, whose gaps reach 2.2 eV, it fell short of all 14 measured coefficients, typically by a third."}}, "run_times": {"this_property": ["r²SCAN+SOC single point with band energies, 4 runs (4 atoms, 108 k-points): from 8 s (bands at 10 k-points) to 17 s (bands at 74 k-points) on 4 vCPUs (AMD EPYC), summing to 45 s.", "r²SCAN+SOC single point with band energies (4 atoms, 108 k-points, bands at 122 k-points): 5 s on 16 vCPUs (AMD EPYC).", "Gaussian-process model of a hybrid's correction to the bands, 3 runs: 1 s each on 4 vCPUs (Intel Xeon), summing to 3 s.", "HSE06+SOC single point with band energies, 2 runs (4 atoms, 64 k-points, light settings): 30 s (bands at 28 k-points) and 31 s (bands at 20 k-points) on 16 vCPUs (AMD EPYC).", "BoltzTraP2, band interpolation and Boltzmann transport (4 atoms, 4 bands, 226 irreducible k-points): 5 s on 4 vCPUs (Intel Xeon).", "BoltzTraP2, band interpolation and search for valleys (4 atoms, 4 bands, 226 irreducible k-points): 3 s on 4 vCPUs (Intel Xeon).", "Together these used 21 vCPU-minutes."]}}